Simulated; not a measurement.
{"material": "CaSi₂ on CdTe(001)", "family": "metallic compounds on III–V and II–VI semiconductors", "design": {"semiconductor": "CdTe", "face": "(001)", "contact": "CaSi2"}, "name": "CaSi₂ on CdTe(001)", "semiconductor": "CdTe", "semiconductor_face": "(001)", "contact": "CaSi2", "contact_structure": "CaSi₂ type", "contact_space_group": "R-3m", "spin": "none, so any magnetic order is left out", "terminating_element": null, "segregated_element": null, "method": "Periodic cells of alternating semiconductor and contact, each with two interfaces and its own orientation of the contact, which takes the strain. The learned potential PET-MAD chose each cell's endings and arrangement. Our DFT code then relaxed all but the semiconductor's middle in r²SCAN (PAW, 480 eV). A barrier joins r²SCAN's Fermi level to the bulk's HSE06 band edges through the electrostatic potential in that middle, with spin–orbit coupling in the valence edge. It and the interface energy are means of the cell's two interfaces. The interface energy is against the bulk semiconductor and the strained contact, whose strain energy is the learned potential's, at the chemical potentials given, which are in the middle of any range that is left free, and against the pure element for any added atoms. That with no reservoir has each cell at the potentials that favour it least, of those that the two crystals allow. A relaxation has settled once its forces are under 0.12 eV/Å and the next step promises under 0.03 eV, or once they are under 0.35 eV/Å and two steps have gained under 0.03 eV.", "check_against_measurements": {"summary": "This method failed its comparison with measurements on such contacts. Against 47 published barriers of cleanly laid contacts on III–V crystals, nearly all pure metals and two on an antimony-covered face, it was 0.30 eV off (root mean square), and 0.19 eV too low on average. The difference between two contacts on one crystal was 0.22 eV off, which is worse than the 0.17 eV of predicting none, though the difference between two semiconductors under one metal did beat that. These compounds, the ordered alloys and interface energies are unchecked. So these values are this method's, and aren't known to be a real contact's.", "properties": {}}, "notes": ["every interface is clean and at 0 K; the search lets the outer 3 to 4 Å of each crystal mix, which for a reactive metal can take up most or all of the contact, as that may be only 11 Å thick", "the search is short and can miss the lowest arrangement, and the barriers have no image lowering or band bending", "the k-mesh is shifted to leave out the zone's centre, so states at a band's very edge aren't sampled; a negative barrier means that the Fermi level lies in the band, and its size is rough", "VASP supplied the band edges' small steps from the k-mesh to the true extrema, and the spin–orbit shift", "the comparison with measurements above has no II–VI crystal; in a separate one, electron barriers on ZnS, ZnTe and CdTe were nearly 0.4 eV too low"], "caution": "Some of these results are doubtful; see the notes after them.", "electron_barrier_eV": -0.04, "hole_barrier_eV": 1.29, "hse06_band_gap_eV": 1.24, "interface_energy_J_per_m2": -0.89, "interface_energy_with_no_reservoir_J_per_m2": 0.02, "values_are": "means over the cells", "cells_without_a_result": 0, "barrier_standard_error_eV": 0.57, "barrier_standard_error_is": "from the difference between a cell's two interfaces", "chemical_potentials_against_the_elements_eV": {"Cd": -0.57, "Te": -0.57, "Ca": -0.65, "Si": -0.32}, "cells": [{"contact_face": "(0001)", "contact_strains_percent": [1.8, -2.1], "area_angstrom2": 64.6, "formula": "Ca21Cd21Si30Te27", "electron_barrier_eV": -0.04, "hole_barrier_eV": 1.29, "interface_energy_J_per_m2": -0.89, "rough_electron_barriers_at_the_semiconductors_upper_and_lower_faces_from_the_field_in_its_middle_eV": [-0.61, 0.53], "k_mesh": [4, 4, 1], "largest_force_eV_per_angstrom": 0.025, "relaxation_settled": true, "thickest_mixed_layer_angstrom": 3.0, "contact_atoms": 51, "contact_atoms_over_3.6_angstrom_from_the_semiconductors": 38, "structure_from_the_learned_potential": {"lattice_angstrom": [[4.639, 4.639, 0.0], [-9.278, 4.639, 0.0], [3.121, -3.281, 44.148]], "species": ["Si", "Si", "Si", "Si", "Si", "Si", "Si", "Si", "Si", "Si", "Ca", "Ca", "Ca", "Ca", "Ca", "Te", "Te", "Te", "Te", "Cd", "Cd", "Cd", "Ca", "Te", "Te", "Te", "Cd", "Cd", "Cd", "Te", "Te", "Te", "Cd", "Cd", "Cd", "Te", "Te", "Te", "Cd", "Cd", "Cd", "Te", "Te", "Te", "Cd", "Cd", "Cd", "Te", "Te", "Te", "Cd", "Cd", "Cd", "Te", "Te", "Te", "Cd", "Cd", "Ca", "Cd", "Ca", "Te", "Te", "Te", "Te", "Te", "Ca", "Ca", "Ca", "Si", "Si", "Si", "Si", "Si", "Si", "Si", "Si", "Si", "Si", "Ca", "Ca", "Ca", "Ca", "Ca", "Si", "Si", "Si", "Si", "Si", "Si", "Si", "Si", "Si", "Si", "Ca", "Ca", "Ca", "Ca", "Ca"], "cartesian_positions_angstrom": [[-4.626, 8.663, -16.822], [0.957, 3.128, -16.806], [-5.548, 4.974, -16.808], [-1.792, 5.897, -16.8], [-2.748, 2.215, -16.801], [-7.716, 5.601, -16.034], [-3.944, 6.516, -16.022], [2.514, 4.71, -15.997], [-4.89, 2.845, -15.975], [-1.175, 3.758, -15.954], [-6.109, 7.142, -14.144], [-2.426, 8.124, -14.008], [-0.542, 1.598, -13.921], [0.353, 5.373, -13.879], [-3.316, 4.391, -13.863], [1.239, 3.182, -11.989], [-5.599, 5.095, -11.967], [-1.854, 6.138, -11.806], [-2.575, 2.21, -11.77], [-4.547, 7.687, -11.255], [-0.054, 1.011, -10.606], [0.259, 5.01, -10.01], [-3.552, 4.471, -9.794], [-0.056, 2.563, -8.253], [-4.632, 6.974, -8.31], [-0.026, 6.944, -8.009], [-2.275, 2.294, -6.5], [-2.467, 6.976, -6.527], [2.331, 2.309, -6.642], [-2.32, 4.639, -4.92], [-6.959, 4.639, -4.92], [2.32, 4.639, -4.92], [0.0, 0.0, -3.28], [0.0, 4.639, -3.28], [-4.639, 4.639, -3.28], [0.0, 2.32, -1.64], [0.0, 6.959, -1.64], [-4.639, 6.959, -1.64], [-2.32, 6.959, 0.0], [2.32, 2.32, 0.0], [-2.32, 2.32, 0.0], [-6.959, 4.639, 1.64], [2.32, 4.639, 1.64], [-2.32, 4.639, 1.64], [0.0, 4.639, 3.28], [-4.639, 4.639, 3.28], [0.0, 0.0, 3.28], [0.0, 6.959, 4.92], [-4.639, 6.959, 4.92], [0.0, 2.32, 4.92], [2.299, 2.21, 6.491], [-2.315, 2.462, 6.532], [-2.29, 6.859, 6.531], [-6.63, 4.59, 8.162], [2.201, 4.661, 8.118], [-2.619, 4.653, 8.323], [-4.522, 8.591, 8.919], [-0.253, 4.581, 9.716], [-6.724, 4.704, 11.31], [-2.995, 4.61, 11.4], [2.543, 4.914, 11.35], [-4.597, 7.199, 11.432], [0.31, 2.387, 11.492], [0.057, 6.811, 11.608], [-2.321, 4.505, 14.173], [-6.828, 4.91, 14.296], [0.32, 2.601, 14.747], [-4.165, 7.014, 14.79], [-4.872, 2.466, 14.958], [0.602, 4.736, 17.049], [-0.34, 0.981, 17.177], [-5.914, 6.597, 17.263], [-2.19, 7.471, 17.297], [-3.087, 3.81, 17.345], [-5.251, 4.432, 17.979], [-2.491, 1.63, 17.971], [1.205, 2.593, 17.968], [-4.333, 8.143, 18.036], [-1.495, 5.337, 18.054], [-4.62, 2.284, 20.058], [-0.919, 3.179, 20.036], [-7.391, 5.08, 20.012], [-3.672, 5.983, 20.043], [2.797, 4.132, 20.014], [-0.27, 1.051, 22.206], [-5.837, 6.621, 22.209], [-3.055, 3.835, 22.221], [0.66, 4.763, 22.21], [-2.126, 7.554, 22.216], [0.026, 6.912, 23.176], [-0.896, 3.204, 23.169], [-7.395, 5.066, 23.169], [-3.683, 5.992, 23.17], [2.814, 4.134, 23.167], [-0.264, 1.069, 25.314], [-5.821, 6.631, 25.311], [-3.056, 3.838, 25.302], [0.663, 4.761, 25.313], [-2.123, 7.554, 25.317]]}, "structure_relaxed_in_r2scan": {"lattice_angstrom": [[4.639, 4.639, 0.0], [-9.278, 4.639, 0.0], [3.132, -3.275, 44.243]], "species": ["Si", "Si", "Si", "Si", "Si", "Si", "Si", "Si", "Si", "Si", "Ca", "Ca", "Ca", "Ca", "Ca", "Te", "Te", "Te", "Te", "Cd", "Cd", "Cd", "Ca", "Te", "Te", "Te", "Cd", "Cd", "Cd", "Te", "Te", "Te", "Cd", "Cd", "Cd", "Te", "Te", "Te", "Cd", "Cd", "Cd", "Te", "Te", "Te", "Cd", "Cd", "Cd", "Te", "Te", "Te", "Cd", "Cd", "Cd", "Te", "Te", "Te", "Cd", "Cd", "Ca", "Cd", "Ca", "Te", "Te", "Te", "Te", "Te", "Ca", "Ca", "Ca", "Si", "Si", "Si", "Si", "Si", "Si", "Si", "Si", "Si", "Si", "Ca", "Ca", "Ca", "Ca", "Ca", "Si", "Si", "Si", "Si", "Si", "Si", "Si", "Si", "Si", "Si", "Ca", "Ca", "Ca", "Ca", "Ca"], "cartesian_positions_angstrom": [[-4.626, 8.661, -16.889], [0.958, 3.125, -16.84], [-5.542, 4.961, -16.847], [-1.796, 5.885, -16.864], [-2.744, 2.204, -16.856], [-7.714, 5.595, -16.05], [-3.943, 6.522, -16.048], [2.525, 4.709, -16.007], [-4.886, 2.824, -15.996], [-1.182, 3.757, -15.97], [-6.088, 7.153, -14.161], [-2.408, 8.114, -14.037], [-0.532, 1.619, -13.931], [0.36, 5.355, -13.87], [-3.331, 4.391, -13.879], [1.282, 3.171, -11.971], [-5.63, 5.094, -11.965], [-1.841, 6.115, -11.795], [-2.594, 2.237, -11.759], [-4.485, 7.671, -11.263], [-0.109, 1.007, -10.67], [0.268, 5.019, -10.029], [-3.579, 4.489, -9.805], [-0.064, 2.545, -8.272], [-4.644, 7.025, -8.313], [-0.025, 6.943, -8.003], [-2.272, 2.294, -6.526], [-2.467, 6.976, -6.555], [2.308, 2.309, -6.666], [-2.32, 4.639, -4.92], [-6.959, 4.639, -4.92], [2.32, 4.639, -4.92], [0.0, 0.0, -3.28], [0.0, 4.639, -3.28], [-4.639, 4.639, -3.28], [0.0, 2.32, -1.64], [0.0, 6.959, -1.64], [-4.639, 6.959, -1.64], [-2.32, 6.959, 0.0], [2.32, 2.32, 0.0], [-2.32, 2.32, 0.0], [-6.959, 4.639, 1.64], [2.32, 4.639, 1.64], [-2.32, 4.639, 1.64], [0.0, 4.639, 3.28], [-4.639, 4.639, 3.28], [0.0, 0.0, 3.28], [0.0, 6.959, 4.92], [-4.639, 6.959, 4.92], [0.0, 2.32, 4.92], [2.298, 2.278, 6.519], [-2.313, 2.46, 6.554], [-2.291, 6.875, 6.552], [-6.667, 4.617, 8.13], [2.179, 4.686, 8.158], [-2.641, 4.663, 8.298], [-4.536, 8.694, 9.028], [-0.319, 4.591, 9.783], [-6.643, 4.697, 11.309], [-2.884, 4.588, 11.496], [2.516, 4.881, 11.439], [-4.566, 7.229, 11.46], [0.29, 2.351, 11.475], [0.074, 6.799, 11.634], [-2.341, 4.467, 14.254], [-6.809, 4.938, 14.266], [0.349, 2.608, 14.814], [-4.158, 7.037, 14.904], [-4.845, 2.513, 15.018], [0.61, 4.726, 17.087], [-0.352, 0.949, 17.159], [-5.915, 6.571, 17.315], [-2.184, 7.457, 17.32], [-3.075, 3.794, 17.329], [-5.252, 4.413, 18.035], [-2.484, 1.609, 18.03], [1.192, 2.563, 18.007], [-4.335, 8.129, 18.08], [-1.498, 5.321, 18.102], [-4.604, 2.268, 20.103], [-0.911, 3.165, 20.077], [-7.392, 5.078, 20.069], [-3.661, 5.982, 20.086], [2.796, 4.11, 20.056], [-0.264, 1.039, 22.247], [-5.826, 6.616, 22.25], [-3.048, 3.83, 22.26], [0.666, 4.754, 22.245], [-2.117, 7.551, 22.251], [0.03, 6.9, 23.204], [-0.894, 3.19, 23.195], [-7.392, 5.058, 23.201], [-3.676, 5.985, 23.2], [2.814, 4.123, 23.197], [-0.265, 1.053, 25.353], [-5.817, 6.619, 25.35], [-3.056, 3.824, 25.348], [0.662, 4.748, 25.357], [-2.119, 7.547, 25.359]]}}], "notes_on_the_results": {"notes": ["in cell 1 the two interfaces together are rich in the semiconductor's anions, as the search could choose among a face's endings and add atoms; a real contact with fewer to draw on could have another barrier", "at electron barriers under 0.12 eV the Fermi level is inside r²SCAN's own conduction band, whose electrons may hold the barrier up", "in its cell the two crystals have mixed, so the interface isn't abrupt: the barrier there is that of the mixed layer found, and not of the contact's own crystal and face, and the interface energy includes the heat of that reaction, as far as this thin cell and short search let it go", "the search could add or remove atoms at the chemical potentials given, as if from a reservoir, and the interface energy includes what that gained; had the two crystals been their only source, with pure elements left over, the same cells would give 0.02 J/m², or less if those elements reacted in turn", "the calculated gap is 0.2 to 0.4 eV narrower than the measured one"]}, "run_times": ["structure search with the learned potential PET-MAD (99 atoms): 639 s on 16 vCPUs (AMD EPYC).", "r²SCAN relaxation in our DFT code (99 atoms): 351 s on 16 vCPUs (Intel Xeon).", "r²SCAN single point in our DFT code (99 atoms): 895 s on 16 vCPUs (Intel Xeon)."]}